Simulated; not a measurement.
{"material": "amorphous SiO₂/largely crystalline HfO₂ with an oxide layer of 75% Cs and 25% Ga", "family": "dipole layers between amorphous silica and largely crystalline hafnia", "design": {"dopant": "Ga", "codopant": "Cs", "share": 75}, "added_cations_1e14_per_cm2": {"Cs": 5.44, "Ga": 1.81}, "method": "Learned potentials made this structure. NEP89 quenched the two films, and PET-MAD relaxed them, and then, with every mass set to 25 u, melted the middle of the stack at 5000 K, held it at 3200 K for 4.5 ps, cooled it to 1400 K in 9 ps and then to 100 K, and relaxed it. r²SCAN at 500 eV (PAW, Γ point, dipole correction) then relaxed it for up to 12 steps, towards 0.12 eV/Å. Atoms tagged 0 stayed where the potentials put them, and those tagged 2 moved as one body. The undoped stacks' and crystalline oxides' values were calculated beforehand in the DFT code, with the same PAW files. A threshold shift is the vacuum step of a blank, which is the same stack with a layer of HfO₂, less this stack's.", "check_against_measurements": "This method missed its check: for six elements, differences between mean shifts were 0.32 V off, where 0.25 was allowed and predicting no change gives 0.44. That supports a large change's direction, and not its size. The other quantities are unchecked. No measured shift was compared for Cs. No measured shift was compared for Ga.", "limits": "There is no silicon channel, gate metal or fixed charge, and the layer was put at the interface by hand. The potentials have no explicit long-range electrostatics. PET-MAD's energies favour large dipoles more than r²SCAN's do, so it probably exaggerates differences between layers. The slab's free faces can set its gap. The melt's height is fixed by an assumed volume for each oxide, which the added thickness mostly repeats.", "note": "This is one small glass. Its step scatters from glass to glass by 0.6 to 1.2 V, depending on the layer, so only the mean of many is a prediction. A state's shares are as the DFT code divides it among the atoms, and another division would give other shares.", "zero_of_the_shifts": "The blank only adds HfO₂ to HfO₂, which should shift nothing, yet its vacuum step lies 0.26 ± 0.05 V from that of the stack with no layer, for an unknown cause. So the zero of these shifts is unsure by about that much, and those from the blank were mostly more negative than the measured ones.", "threshold_shift_of_all_cells_V": {"mean": -1.679, "standard_error": 0.126, "cells": 123, "mean_from_the_stack_with_no_layer": -1.419}, "r2SCAN": {"vacuum_step_hafnia_less_silica_eV": 0.969, "slab_gap_eV": 3.301, "highest_filled_state_shares": {"Si": 0.0, "O": 0.93, "Hf": 0.04, "Cs": 0.03, "Ga": 0.0}, "lowest_empty_state_shares": {"Si": 0.24, "O": 0.71, "Hf": 0.0, "Cs": 0.04, "Ga": 0.01}, "threshold_shift_V": -2.747, "largest_force_left_eV_per_angstrom": 0.425, "dopants": {"Cs": {"effective_coordination_number": 6.02, "oxygen_bond_angstrom": 3.126, "share_of_its_oxygens_on_Si": 0.53, "share_of_its_oxygens_on_Hf": 0.47}, "Ga": {"effective_coordination_number": 3.42, "oxygen_bond_angstrom": 1.812, "share_of_its_oxygens_on_Si": 0.29, "share_of_its_oxygens_on_Hf": 0.71}}, "Si_O_Si_bridges": 47, "oxygens_on_one_Si": 3, "O_O_bonds": 0}, "structure_from_the_learned_potentials": {"cell_angstrom": [10.5, 10.5, 30.0], "elements": "Si O O Si O O O O O O O O O O Si O O O O Si O Si O Si O O O Si O O Si O Si Si O O O O O Si O O Si Si Si Si Si O O O O O O Si Si O O O Si Si Si Si O O O O O O Si Si O O O O O Hf O O Hf Hf O O O Hf Hf O Hf O Hf O O Hf O O O O O O O O O O Hf Hf O Hf O Hf Hf Hf O O Hf O O O O O O O O Hf O O O O O O Hf O O Hf O Hf Hf O Hf O Hf Hf Hf O O O Cs O Cs Cs O Cs O Ga Cs Cs O Ga O O", "tags": "01100000110010110111111101010010011001101110101111100110110000110000011012222112121222122211122222122121112111112111221112112121122211112221212211111111111111", "positions_angstrom": [[5.218, 5.362, 7.989], [1.139, 6.494, 12.072], [8.778, 3.683, 9.344], [4.324, 3.213, 6.1], [1.137, 1.319, 5.915], [6.629, 0.207, 6.118], [0.399, 10.289, 8.07], [4.559, 6.758, 7.43], [3.287, 3.571, 9.891], [1.903, 1.324, 12.479], [2.836, 3.386, 5.458], [2.194, 7.564, 6.645], [0.81, 7.964, 9.833], [7.838, 1.337, 8.235], [1.791, 3.294, 9.339], [9.515, 6.098, 10.242], [4.456, 1.588, 6.228], [9.059, 9.325, 9.699], [5.518, 9.001, 13.215], [8.973, 1.753, 12.346], [5.312, 5.299, 9.6], [4.165, 10.001, 9.46], [2.995, 0.358, 10.185], [6.191, 2.376, 11.697], [0.028, 6.51, 5.497], [9.218, 0.217, 12.793], [10.154, 7.907, 7.651], [0.073, 7.144, 11.03], [5.563, 3.87, 5.224], [4.366, 4.037, 7.522], [1.28, 2.697, 13.14], [4.326, 9.26, 6.277], [7.028, 4.199, 5.925], [9.792, 4.92, 9.127], [9.64, 8.142, 11.933], [3.38, 8.829, 8.642], [7.637, 2.713, 6.134], [5.14, 9.37, 10.555], [5.555, 0.963, 12.079], [1.472, 2.885, 6.194], [3.566, 5.694, 11.455], [7.486, 9.603, 11.477], [5.936, 9.832, 11.966], [0.607, 7.782, 6.327], [2.342, 5.457, 12.526], [0.201, 0.11, 6.448], [9.176, 9.687, 11.394], [5.192, 3.673, 11.799], [10.141, 2.67, 12.958], [7.553, 2.555, 12.606], [0.422, 10.205, 11.026], [1.792, 2.91, 7.786], [9.182, 0.542, 6.137], [4.327, 4.506, 10.683], [8.072, 2.246, 9.546], [9.522, 5.233, 7.547], [6.582, 2.464, 10.119], [1.094, 2.098, 10.133], [10.381, 8.952, 8.883], [7.81, 1.194, 6.633], [5.103, 0.162, 6.67], [3.623, 8.076, 7.216], [0.851, 4.61, 9.417], [8.94, 1.519, 10.702], [5.194, 0.178, 8.277], [0.514, 9.245, 5.613], [6.644, 5.122, 7.22], [0.252, 3.848, 5.721], [9.777, 5.136, 5.959], [1.598, 0.786, 10.949], [1.757, 3.97, 12.245], [8.309, 4.967, 5.238], [7.329, 9.468, 17.629], [5.372, 8.564, 22.952], [5.373, 5.845, 22.767], [1.875, 7.099, 24.349], [1.874, 5.846, 22.767], [5.419, 7.532, 19.115], [8.721, 5.941, 20.558], [5.37, 1.844, 24.341], [7.136, 9.956, 21.06], [3.62, 0.551, 24.705], [3.633, 9.985, 21.135], [7.121, 9.682, 23.238], [0.122, 4.436, 23.255], [1.869, 3.319, 22.959], [3.648, 8.741, 19.43], [7.119, 2.991, 24.775], [8.869, 1.844, 24.343], [8.872, 3.322, 22.962], [1.262, 5.608, 16.104], [3.6, 3.537, 18.842], [7.661, 2.328, 17.573], [7.121, 8.246, 24.771], [1.865, 0.595, 22.754], [8.876, 5.85, 22.773], [8.869, 0.597, 22.754], [1.874, 8.566, 22.951], [7.039, 7.11, 20.954], [0.12, 2.99, 24.776], [5.37, 0.593, 22.753], [9.378, 0.295, 18.869], [3.622, 4.434, 23.248], [1.997, 1.044, 20.543], [0.077, 5.137, 21.075], [5.317, 6.053, 20.613], [3.623, 8.247, 24.77], [1.954, 5.868, 20.686], [6.97, 3.504, 19.19], [1.611, 6.816, 17.601], [8.963, 7.808, 19.564], [3.626, 4.665, 21.025], [5.373, 7.098, 24.35], [3.576, 7.216, 20.782], [1.946, 9.986, 19.151], [3.685, 2.032, 20.946], [7.119, 0.549, 24.71], [3.625, 5.802, 24.722], [5.422, 4.839, 18.979], [7.337, 1.937, 20.449], [2.225, 2.159, 18.841], [3.623, 9.682, 23.234], [7.077, 4.593, 21.091], [0.235, 2.102, 20.784], [7.123, 5.802, 24.728], [3.613, 3.837, 16.793], [8.873, 8.568, 22.96], [1.211, 7.417, 19.62], [9.159, 1.026, 20.797], [5.372, 3.318, 22.956], [0.13, 5.803, 24.731], [1.869, 1.844, 24.342], [0.316, 8.304, 17.284], [5.323, 0.948, 20.603], [7.016, 8.66, 19.544], [3.21, 7.91, 17.554], [0.124, 9.684, 23.236], [0.117, 0.549, 24.711], [8.875, 7.101, 24.356], [0.072, 9.047, 19.116], [7.122, 4.436, 23.253], [0.014, 9.923, 21.089], [3.62, 2.992, 24.771], [0.127, 8.247, 24.769], [6.821, 6.584, 12.371], [2.198, 5.156, 18.805], [7.163, 8.152, 8.129], [5.527, 6.474, 16.415], [5.255, 2.282, 18.945], [1.035, 8.854, 14.353], [5.214, 10.046, 19.161], [7.897, 0.612, 17.805], [4.495, 0.722, 16.331], [10.481, 3.187, 17.439], [8.465, 4.86, 18.921], [2.486, 4.418, 15.465], [2.95, 5.55, 13.999], [1.733, 2.888, 14.66]]}, "structure_after_r2SCAN": {"cell_angstrom": [10.5, 10.5, 30.0], "elements": "Si O O Si O O O O O O O O O O Si O O O O Si O Si O Si O O O Si O O Si O Si Si O O O O O Si O O Si Si Si Si Si O O O O O O Si Si O O O Si Si Si Si O O O O O O Si Si O O O O O Hf O O Hf Hf O O O Hf Hf O Hf O Hf O O Hf O O O O O O O O O O Hf Hf O Hf O Hf Hf Hf O O Hf O O O O O O O O Hf O O O O O O Hf O O Hf O Hf Hf O Hf O Hf Hf Hf O O O Cs O Cs Cs O Cs O Ga Cs Cs O Ga O O", "tags": "01100000110010110111111101010010011001101110101111100110110000110000011012222112121222122211122222122121112111112111221112112121122211112221212211111111111111", "positions_angstrom": [[5.218, 5.362, 7.989], [1.042, 6.516, 12.028], [8.722, 3.711, 9.374], [4.324, 3.213, 6.1], [1.137, 1.319, 5.915], [6.629, 0.207, 6.118], [0.399, 10.289, 8.07], [4.559, 6.758, 7.43], [3.254, 3.66, 9.885], [1.831, 1.414, 12.487], [2.836, 3.386, 5.458], [2.194, 7.564, 6.645], [0.811, 8.007, 9.844], [7.838, 1.337, 8.235], [1.776, 3.34, 9.332], [9.468, 6.157, 10.201], [4.456, 1.588, 6.228], [9.079, 9.399, 9.679], [5.612, 8.947, 13.204], [8.874, 1.793, 12.301], [5.287, 5.318, 9.603], [4.137, 10.029, 9.452], [2.959, 0.389, 10.178], [6.095, 2.373, 11.687], [0.028, 6.51, 5.497], [9.175, 0.278, 12.785], [10.154, 7.907, 7.651], [0.018, 7.195, 11.004], [5.563, 3.87, 5.224], [4.366, 4.037, 7.522], [1.138, 2.804, 13.053], [4.326, 9.26, 6.277], [7.028, 4.199, 5.925], [9.749, 4.936, 9.129], [9.607, 8.222, 11.902], [3.38, 8.829, 8.642], [7.637, 2.713, 6.134], [5.075, 9.402, 10.58], [5.492, 0.945, 12.08], [1.472, 2.885, 6.194], [3.533, 5.757, 11.5], [7.467, 9.683, 11.408], [5.93, 9.821, 11.962], [0.607, 7.782, 6.327], [2.257, 5.525, 12.5], [0.201, 0.11, 6.448], [9.165, 9.782, 11.362], [5.107, 3.666, 11.805], [10.026, 2.801, 12.748], [7.455, 2.551, 12.596], [0.402, 10.267, 11.044], [1.792, 2.91, 7.786], [9.182, 0.542, 6.137], [4.295, 4.577, 10.716], [8.007, 2.266, 9.533], [9.522, 5.233, 7.547], [6.516, 2.46, 10.112], [1.071, 2.138, 10.116], [10.381, 8.952, 8.883], [7.81, 1.194, 6.633], [5.103, 0.162, 6.67], [3.623, 8.076, 7.216], [0.808, 4.635, 9.404], [8.866, 1.494, 10.67], [5.194, 0.178, 8.277], [0.514, 9.245, 5.613], [6.644, 5.122, 7.22], [0.252, 3.848, 5.721], [9.777, 5.136, 5.959], [1.578, 0.846, 10.951], [1.738, 4.023, 12.172], [8.309, 4.967, 5.238], [6.19, 9.959, 17.279], [4.191, 9.061, 22.593], [4.192, 6.342, 22.408], [0.694, 7.597, 23.99], [0.693, 6.343, 22.408], [4.234, 8.008, 18.757], [7.543, 6.437, 20.204], [4.189, 2.341, 23.982], [5.94, 10.448, 20.682], [2.439, 1.048, 24.346], [2.432, 10.473, 20.75], [5.94, 10.179, 22.878], [-1.059, 4.934, 22.896], [0.688, 3.816, 22.6], [2.455, 9.196, 19.059], [5.937, 3.489, 24.416], [7.688, 2.341, 23.984], [7.69, 3.82, 22.603], [0.356, 5.96, 15.641], [2.454, 3.943, 18.822], [6.486, 2.823, 17.188], [5.94, 8.743, 24.412], [0.684, 1.093, 22.395], [7.695, 6.348, 22.414], [7.687, 1.094, 22.395], [0.693, 9.063, 22.592], [5.867, 7.619, 20.593], [-1.062, 3.488, 24.417], [4.189, 1.09, 22.394], [8.267, 0.788, 18.461], [2.44, 4.931, 22.888], [0.801, 1.458, 20.167], [-1.114, 5.63, 20.71], [4.152, 6.564, 20.282], [2.442, 8.745, 24.411], [0.75, 6.372, 20.34], [5.831, 3.994, 18.864], [0.467, 7.16, 17.238], [7.784, 8.294, 19.175], [2.427, 5.147, 20.678], [4.191, 7.595, 23.991], [2.388, 7.702, 20.424], [0.762, 10.417, 18.722], [2.497, 2.518, 20.553], [5.937, 1.047, 24.351], [2.444, 6.3, 24.363], [4.27, 5.3, 18.727], [6.237, 2.418, 20.092], [1.05, 2.599, 18.508], [2.442, 10.18, 22.874], [5.943, 5.09, 20.74], [-0.93, 2.564, 20.431], [5.942, 6.3, 24.368], [2.731, 4.256, 16.772], [7.692, 9.066, 22.6], [0.046, 7.885, 19.224], [8.02, 1.468, 20.438], [4.191, 3.816, 22.597], [-1.051, 6.301, 24.372], [0.687, 2.341, 23.983], [-0.857, 8.618, 16.856], [4.168, 1.391, 20.259], [5.828, 9.146, 19.171], [2.026, 8.292, 17.169], [-1.058, 10.182, 22.876], [-1.064, 1.047, 24.352], [7.694, 7.598, 23.997], [-1.108, 9.484, 18.661], [5.94, 4.934, 22.894], [-1.127, 10.377, 20.686], [2.438, 3.489, 24.412], [-1.054, 8.744, 24.41], [7.804, 6.956, 14.073], [0.988, 5.556, 18.494], [6.989, 7.831, 9.082], [4.463, 6.862, 16.177], [4.142, 2.738, 18.688], [0.983, 9.29, 14.352], [4.029, 10.507, 18.805], [6.761, 1.11, 17.444], [3.566, 1.478, 16.138], [9.375, 3.618, 17.167], [7.293, 5.377, 18.533], [1.728, 4.746, 15.394], [2.654, 5.687, 14.027], [1.333, 3.062, 14.615]]}, "run_times": ["melt and quench of 2 cells with the learned potential PET-MAD, 64 runs (158 atoms): 3,193 to 6,081 s each on 4 vCPUs (AMD EPYC).", "r²SCAN relaxation, 125 runs (158 atoms): 126 to 1,366 s each on 16 vCPUs (AMD EPYC, Intel Xeon).", "HSE06 single point, 4 runs (158 atoms): 643 to 978 s each on 16 vCPUs (AMD EPYC, Intel Xeon)."]}